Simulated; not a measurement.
{"formula": "CrMn2Ru", "space_group": "P4/mmm", "property": "Bader charges", "method": {"name": "r²SCAN, with Bader's analysis of the density", "program": "our DFT code", "known_error": "In our tests on over 100 crystals, our DFT code's and VASP's mean charges of an element differed by 0.01 e in the median, and by about 0.3 e at most, in perchlorates, where our DFT code's match a calculation with all the electrons."}, "notes": ["A Bader charge is not an oxidation state: in a salt it's usually smaller, and in an alloy it also counts how the atoms share the space.", "Our own script averages the atoms' charges, and gives any maximum of the density on a bond between two like atoms of a non-metal or metalloid to those atoms.", "Electrons between the atoms, as in an electride, count as an atom's unless the density has a maximum there.", "The remaining notes are on the crystal's structure and ground state.", "r²SCAN can give a metal moments that are too large, or that the real one lacks, and can choose the wrong order.", "r²SCAN's large moments on Mn made several metals' volumes over 5% too large in our tests."], "values": {"mean_charges_e": {"Cr": 0.34, "Mn": 0.35, "Ru": -1.05}, "mean_basin_volumes_Å3": {"Cr": 12.6, "Mn": 11.9, "Ru": 18.4}}, "structure": {"cell": {"a": 4.221, "c": 3.071}, "sites": [["Cr", "1a", 0, 0, 0], ["Mn", "2e", 0, 0.5, 0.5], ["Ru", "1c", 0.5, 0.5, 0]], "relaxed_in": "r²SCAN", "starting_structure": "a calculated one from the Alexandria database"}, "ground_state": {"method": "r²SCAN", "program": "our DFT code", "energy_above_hull_meV_per_atom": 0, "magnetic_order": "ferrimagnetic"}, "run_times": {"this_property": ["Our DFT code, r²SCAN single point with Bader charges (4 atoms, 3,630 k-points, spin-polarised): 87 s on 4 vCPUs (AMD EPYC)."]}}